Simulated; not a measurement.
{"formula": "C14H8N4S2", "space_group": "P2_1/c", "property": "band gap", "method": {"name": "HSE06, without phonons or spin–orbit coupling, but for the values that name the coupling", "program": "dft", "known_error": ""}, "notes": ["HSE06's band edges were sought on its k-mesh, at points where the ground state's bands lie at or near their edges, and where its own levels pointed to a narrower gap. So a place that symmetry doesn't fix is usually taken from those bands, and is only rough.", "Coordinates of k are in the reciprocal axes of the conventional cell."], "structure": {"cell": {"a": 4.328, "b": 10.899, "c": 12.965, "beta": 105.19}, "sites": [["C", "4e", 0.0356, 0.0614, 0.0136], ["C", "4e", 0.1365, 0.5462, 0.2047], ["C", "4e", 0.1426, 0.3344, 0.2431], ["C", "4e", 0.2342, 0.583, 0.8949], ["C", "4e", 0.2846, 0.0508, 0.7703], ["C", "4e", 0.3051, 0.0784, 0.1002], ["C", "4e", 0.4385, 0.5322, 0.6405], ["H", "4e", 0.2301, 0.6388, 0.2191], ["H", "4e", 0.2379, 0.2466, 0.7898], ["H", "4e", 0.4078, 0.1663, 0.1293], ["H", "4e", 0.4444, 0.5965, 0.9616], ["N", "4e", 0.1132, 0.6824, 0.8388], ["N", "4e", 0.121, 0.0312, 0.3767], ["S", "4e", 0.2339, 0.6572, 0.5693]], "relaxed_in": "r²SCAN+rVV10", "starting_structure": "a measured one from the Crystallography Open Database"}, "values": {"band_gap_eV": 2.3, "gap_type": "indirect, but nearly direct", "valence_top_at": "zone-boundary point k = (0.5, 0, 0)", "conduction_bottom_at": "near k = (0.49, 0, −0.66)", "least_direct_gap_eV": 2.31, "least_direct_gap_at": "near k = (0.49, 0, −0.66)", "band_gap_with_spin_orbit_eV": 2.3}, "ground_state": {"method": "r²SCAN+rVV10", "program": "dft", "energy_above_hull_meV_per_atom": 262, "band_gap_eV": 1.79, "magnetic_order": "none"}, "notes_on_the_results": {"notes": ["At their nearest, the two edges' k-points lie 0.17 Å⁻¹ apart.", "Spin–orbit coupling doesn't change the gap in r²SCAN on this structure, and so is taken not to change HSE06's."]}, "run_times": {"this_property": ["HSE06 single point with band energies (56 atoms, 24 k-points, bands at 5 k-points): 39 s on 32 vCPUs (AMD EPYC).", "r²SCAN single point, 2 runs (56 atoms): 8 s (20 k-points) and 19 s (84 k-points) on 16 vCPUs (AMD EPYC).", "r²SCAN single point with band energies, 4 runs (56 atoms, 20 k-points): from 7 s (bands at 6 k-points) to 17 s (bands at 53 k-points) on 16 vCPUs (AMD EPYC), summing to 44 s.", "r²SCAN+SOC single point with band energies (56 atoms, 20 k-points, with a search for the band edges over many further k-points): 41 s on 16 vCPUs (AMD EPYC).", "Together these used 51 vCPU-minutes.", "Of these, the runs added for a study of the band edges with spin–orbit coupling (methods run: r²SCAN, r²SCAN+SOC) used 30 vCPU-minutes.", "A calculation may also rest on runs that weren't added for it."]}}